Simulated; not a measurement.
{"formula": "La4AsTeSe2", "space_group": "P2/m", "property": "Bader charges", "method": {"name": "r²SCAN+rVV10, with Bader's analysis of the density", "program": "our DFT code", "known_error": "In our tests on over 100 crystals, our DFT code's and VASP's mean charges of an element differed by 0.01 e in the median, and by about 0.3 e at most, in perchlorates, where our DFT code's match a calculation with all the electrons."}, "notes": ["Sites are numbered by element in the order of the structure's list, and are given only where an element's atoms differ by 0.05 e or more.", "A Bader charge is not an oxidation state: in a salt it's usually smaller, and in an alloy it also counts how the atoms share the space.", "Our own script averages the atoms' charges, and gives any maximum of the density on a bond between two like atoms of a non-metal or metalloid to those atoms.", "Electrons between the atoms, as in an electride, count as an atom's unless the density has a maximum there.", "The values leave out spin–orbit coupling."], "values": {"mean_charges_e": {"La": 1.56, "As": -1.83, "Te": -1.4, "Se": -1.51}, "charges_of_unlike_sites_e": {"La1": 1.53, "La2": 1.59, "Se1": -1.56, "Se2": -1.46}, "mean_basin_volumes_Å3": {"La": 23.7, "As": 35.6, "Te": 40.6, "Se": 33.8}}, "structure": {"cell": {"a": 7.554, "b": 4.372, "c": 7.663, "beta": 109.34}, "sites": [["La", "2m", 0.2615, 0, 0.77], ["La", "2n", 0.2497, 0.5, 0.235], ["As", "1a", 0, 0, 0], ["Te", "1f", 0, 0.5, 0.5], ["Se", "1e", 0.5, 0.5, 0], ["Se", "1g", 0.5, 0, 0.5]], "relaxed_in": "r²SCAN+rVV10", "starting_structure": "a calculated one from the Alexandria database"}, "ground_state": {"method": "r²SCAN+rVV10", "program": "our DFT code", "energy_above_hull_meV_per_atom": 21, "magnetic_order": "none"}, "run_times": {"this_property": ["Our DFT code, r²SCAN+rVV10 single point with Bader charges (8 atoms, 384 k-points): 14 s on 16 vCPUs (AMD EPYC)."]}}